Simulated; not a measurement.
{"formula": "AlGeP", "space_group": "P3m1", "property": "lattice thermal conductivity", "of": {"temperature_K": 600}, "method": {"name": "the phonons' Boltzmann equation with three-phonon, four-phonon and isotope scattering, and wave-like tunnelling between branches, on forces from r²SCAN", "program": "The DFT code, phono3py 4.13 and FourPhonon 1.3, with our own scripts for the force constants", "known_error": "In our test of r²SCAN near 300 K on 44 crystals that are bonded in three dimensions, it lay typically 13% above single crystals' measured values and 50% above polycrystals', and one in ten was off by a factor of 2."}, "notes": ["The crystal is taken as perfectly ordered, and any mixing of its elements on one kind of site, as in a solid solution, would usually lower the conductivity, and greatly if their masses differ widely.", "The conductivity is a mean over directions, for the perfect lattice as it is at 0 K, whether or not that survives to this temperature.", "The force constants were fitted to the forces in 186 randomly displaced supercells, with Born charges found by perturbation theory with r²SCAN.", "The strongest bonds set the cubic forces' share, which says little of a loosely held atom.", "The carriers' medians are weighted by the heat that each mode carries, and that of the free path needn't be the product of the other two. These medians follow whichever modes still carry the heat, so more scattering can raise them.", "Branches are counted from the lowest at each wavevector.", "The phonons' mesh has 2,023 wavevectors, and a listed mode's share of the heat is that of all its equivalent wavevectors together. The modes nearest Γ also stand for the longer waves that the mesh misses, so their shares, and those of the lowest frequencies, depend on the mesh.", "Tunnelling between branches is in the conductivity, and is left out of the shares of the heat and of the medians.", "The grains' walls are taken to scatter every phonon. The values by axis within one grain have the bulk crystal's tunnelling.", "An element's sites are numbered in the order in which the structure lists them.", "Wavevectors q are in the reciprocal axes of the conventional cell."], "structure": {"cell": {"a": 3.92, "c": 9.641}, "sites": [["Al", "1a", 0, 0, 0], ["Al", "1b", "1/3", "2/3", 0.3268], ["Ge", "1a", 0, 0, 0.7411], ["Ge", "1c", "2/3", "1/3", 0.6521], ["P", "1b", "1/3", "2/3", 0.0816], ["P", "1c", "2/3", "1/3", 0.4067]], "relaxed_in": "r²SCAN", "starting_structure": "a calculated one from the Alexandria database"}, "values": {"conductivity_W_per_m_K": 21, "conductivity_by_axis_W_per_m_K": {"a": 24, "b": 24, "c": 14}, "isotopically_pure_conductivity_W_per_m_K": 22, "conductivity_in_100_nm_grains_W_per_m_K": 11, "conductivity_by_axis_within_one_100_nm_grain_W_per_m_K": {"a": 14, "b": 14, "c": 5.0}, "frequency_below_which_heat_is_carried_in_100_nm_grains_cm-1": {"50%": 113, "90%": 218}, "percent_of_heat_by_the_lowest_three_branches_in_100_nm_grains": 44, "lattice_thermal_diffusivity_mm2_per_s": 11, "isochoric_heat_capacity_MJ_per_m3_K": 1.86, "heat_carriers": {"median_free_path_nm": 67, "median_speed_km_per_s": 3.3, "median_lifetime_ps": 21, "percent_of_heat_capacity_that_carries_half_the_heat": 2.0}, "frequency_below_which_heat_is_carried_cm-1": {"50%": 75, "90%": 180}, "percent_of_heat_by_frequency_cm-1": {"0 to 25": 10, "25 to 50": 23, "50 to 75": 17, "75 to 100": 14, "100 to 125": 9, "125 to 150": 9, "150 to 175": 7, "175 to 200": 4, "200 to 225": 2, "over 225": 5}, "percent_of_heat_by_branch": {"1": 27, "2": 21, "3": 16, "4": 9, "5": 6, "6": 6, "7 to 18": 14}, "modes_that_carry_the_most_heat": [{"branch": 1, "at": "q = (1/17, 0, 0)", "equivalent_wavevectors": 6, "frequency_cm-1": 20, "speed_km_per_s": 3.6, "lifetime_ps": 280, "percent_of_heat": 3.2}, {"branch": 3, "at": "q = (1/17, 0, 0)", "equivalent_wavevectors": 6, "frequency_cm-1": 39, "speed_km_per_s": 6.5, "lifetime_ps": 81, "percent_of_heat": 3.0}, {"branch": 3, "at": "q = (0, 0, 1/7)", "equivalent_wavevectors": 2, "frequency_cm-1": 35, "speed_km_per_s": 7.0, "lifetime_ps": 150, "percent_of_heat": 2.0}, {"branch": 3, "at": "q = (1/17, 0, 1/7)", "equivalent_wavevectors": 6, "frequency_cm-1": 46, "speed_km_per_s": 5.7, "lifetime_ps": 83, "percent_of_heat": 2.0}, {"branch": 2, "at": "q = (1/17, 0, 0)", "equivalent_wavevectors": 6, "frequency_cm-1": 23, "speed_km_per_s": 3.9, "lifetime_ps": 140, "percent_of_heat": 2.0}, {"branch": 1, "at": "q = (0, 1/17, 1/7)", "equivalent_wavevectors": 6, "frequency_cm-1": 24, "speed_km_per_s": 3.1, "lifetime_ps": 250, "percent_of_heat": 1.8}, {"branch": 1, "at": "q = (1/17, 1/17, 1/7)", "equivalent_wavevectors": 12, "frequency_cm-1": 40, "speed_km_per_s": 3.8, "lifetime_ps": 96, "percent_of_heat": 1.7}, {"branch": 2, "at": "q = (0, 1/17, 1/7)", "equivalent_wavevectors": 6, "frequency_cm-1": 31, "speed_km_per_s": 4.4, "lifetime_ps": 120, "percent_of_heat": 1.7}], "heat_capacity_weighted_anharmonic_linewidth_percent_of_frequency": 0.85, "cubic_forces_at_classical_thermal_displacements_percent_of_harmonic": 21, "four_phonon_percent_of_heat_carrying_phonons_scattering": 14, "tunnelling_percent_of_conductivity": 1}, "ground_state": {"method": "r²SCAN", "program": "dft", "energy_above_hull_meV_per_atom": 63, "magnetic_order": "none"}, "notes_on_the_results": {"notes": ["The conductivity would be 18% higher without four-phonon scattering, and 3% lower in the relaxation-time approximation.", "Our own correction for the longest sound waves, which phono3py's mesh samples poorly, gives 9% of the conductivity.", "By the fitted force constants, the lowest optical mode at Γ is 75 cm⁻¹, moving the atoms mostly perpendicular to c, with 44% of its kinetic energy on Ge (22% on Ge1 and 22% on Ge2), 29% on P (16% on P1 and 13% on P2) and 27% on Al (14% on Al2 and 13% on Al1); and the lowest mode of the waves that double the cell, at A, is 45 cm⁻¹, moving the atoms mostly perpendicular to c, with 92% of its kinetic energy on Ge (46% on Ge2 and 46% on Ge1).", "A separate calculation of its harmonic spectrum, by frozen waves, found no imaginary mode at its own wavevectors.", "The remaining notes are on the crystal's structure and ground state.", "At its size, the gap in r²SCAN is typically 20 to 40% too narrow, by our tests, and can be under half the real one."]}, "run_times": {"this_property": ["Drawing of randomly displaced supercells: 2 s on 4 vCPUs (AMD EPYC).", "r²SCAN single point, 182 runs: from 9 s (18 atoms, 18 k-points) to 22 s (24 atoms, 18 k-points) on 4 vCPUs (AMD EPYC), summing to 46 min.", "r²SCAN single point, 8 runs: from 8 s (18 atoms, 48 k-points) to 15 s (30 atoms, 36 k-points) on 16 vCPUs (AMD EPYC), summing to 85 s.", "r²SCAN DFPT permittivity and Born charges with their ground state (6 atoms, 243 k-points, 1,125-point k-mesh for the density and further k-points of its own for the field's response): 33 s on 16 vCPUs (AMD EPYC).", "phono3py and FourPhonon, phonon Boltzmann transport with three-phonon scattering and randomly sampled four-phonon processes, after a fit of force constants to given forces (6 atoms, 2,023 three-phonon q-points): 2.9 min on 16 vCPUs (Intel Xeon).", "Together these used 4.4 vCPU-hours."]}}